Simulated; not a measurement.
{"formula": "SrPt2O4", "space_group": "I4_1/a", "property": "relaxed structure and formation energy", "method": {"name": "r²SCAN", "program": "our DFT code", "known_error": "On oxides and halides in our tests, it missed measured formation enthalpies by 0.07 eV per atom and volumes by 1% on average. Its competing phases and elements may have used any of our builds. Put on one zero, their energies agreed within 0.13 meV per atom in nine of ten, but about one magnetic run in fifty ended in another state."}, "notes": ["A learned potential took the relaxation's first steps, and DFT finished it. No distortion of lower symmetry was looked for, except any that an order of spins or orbitals brings, so the crystal may be unstable against one.", "The values with spin–orbit coupling rest on a further run, with no atom moved. All the others leave it out. In our tests on six compounds, our DFT code and VASP differed by 0.01 eV per atom on average in the coupling's effect on the formation energy.", "The hull is built from a list of measured and predicted phases of these elements, in the same method. Most of those were relaxed by a learned potential and then loosely by DFT, which in a few left the potential's cell as it was.", "In our tests the cohesive energies of 22 transition metals missed by 0.4 eV per atom on average, and a compound carries its elements' errors in proportion.", "The states at the Fermi level are averaged over about 0.1 eV.", "The formation energy is relative to fcc Sr (ferromagnetic in r²SCAN, unlike the real metal; the moments lower that metal by about 8 meV per Sr atom), fcc Pt and O₂ molecules."], "structure": {"origin_choice": 2, "cell": {"a": 5.99, "c": 10.421}, "sites": [["Sr", "4a", 0, 0.25, 0.125], ["Pt", "8d", 0, 0, 0.5], ["O", "16f", 0.1546, 0.0298, 0.3331]], "relaxed_in": "r²SCAN", "before_relaxation": {"source": "a calculated one from the Alexandria database", "space_group": "I4_1/a", "origin_choice": 2, "cell": {"a": 6.099, "c": 10.521}, "sites": [["Sr", "4a", 0, 0.25, 0.125], ["Pt", "8d", 0, 0, 0.5], ["O", "16f", 0.1579, 0.028, 0.3341]]}}, "values": {"formation_energy_eV_per_atom": -1.411, "energy_above_hull_meV_per_atom": 36, "cohesive_energy_eV_per_atom": 4.91, "band_gap_eV": 0.0, "states_at_fermi_level_per_eV_per_atom": 0.48, "unenhanced_sommerfeld_coefficient_mJ_per_K2_per_mol_of_atoms": 1.14, "density_g_per_cm3": 9.62, "volume_Å3_per_atom": 13.36, "magnetic_order": "none", "formation_energy_with_spin_orbit_eV_per_atom": -1.435, "band_gap_with_spin_orbit_eV": 0.0, "states_at_fermi_level_with_spin_orbit_per_eV_per_atom": 0.45, "dimensions_of_bonding": 3, "is_polar": false, "nearest_neighbours_Å": {"Pt–O": 1.97, "Sr–O": 2.49}, "neighbours": {"Sr": "8 O (4 at 2.49 and 4 at 2.70 Å)", "Pt": "4 O (2 at 1.97 and 2 at 1.98 Å) and 2 Pt at 3.00 Å [PtO₄ square]", "O": "2 Pt at 1.97 and 1.98 Å (116° apart) and 2 Sr at 2.49 and 2.70 Å"}, "shortest_distances_of_other_pairs_Å": {"Sr–Pt": 3.59, "Sr–Sr": 3.97}, "lowest_mixture_of_other_formulas": [{"formula": "Sr2Pt3O8", "space_group": "C2/m", "share_of_atoms": 0.929, "formation_energy_eV_per_atom": -1.494, "structure_is_from": "Alexandria"}, {"formula": "Pt", "share_of_atoms": 0.071}], "energy_above_that_mixture_meV_per_atom": -23}, "notes_on_the_results": {"notes": ["Through its 8 O, Sr shares edges with 4 Sr and 4 Pt, and corners with 8 Pt. Through its 4 O, Pt shares edges with 2 Sr, and corners with 4 Sr and 4 Pt (Pt–O–Pt 116°).", "The crystal lies 36 meV per atom above another structure of this formula, one built by analogy with a form of PbPt₂O₄, in space group P-1. That structure has a formation energy of −1.447 eV per atom and 13.3 Å³ per atom, and is listed with 14 atoms in its primitive cell. On its own mesh of k-points, that structure's gap is zero in r²SCAN (a full calculation may find another magnetic order, and a gap that differs by about 1 eV).", "The relaxed crystal is itself among the listed phases, one from Alexandria.", "No lower state came from starting with parallel or opposed spins. The first, coarse run had moments, which died in the relaxation."]}, "run_times": {"relaxation_and_ground_state": ["The learned potential PET-MAD, first guess at the structure, which DFT may not use (14 atoms): 9 s on 4 vCPUs (Intel Xeon).", "Our DFT code, r²SCAN single point, 12 runs: from 7 s (14 atoms, 128 k-points, light settings) to 96 s (28 atoms, 64 k-points, spin-polarised, light settings) on 4 vCPUs (Intel Xeon), summing to 6.5 min.", "Our DFT code, r²SCAN relaxation, 2 runs (14 atoms): 35 s (576 k-points, 5 steps) and 66 s (6×6×6 k-mesh, spin-polarised, 6 steps) on 4 vCPUs (Intel Xeon).", "Our DFT code, r²SCAN relaxation (14 atoms, 6×6×6 k-mesh, spin-polarised, 5 steps): 18 s on 16 vCPUs (Intel Xeon).", "Our DFT code, r²SCAN single point with band energies (14 atoms, 245 k-points, bands at 168 k-points): 20 s on 4 vCPUs (Intel Xeon 6975P-C).", "Our DFT code, r²SCAN single point with density of states (14 atoms, 5×5×5 k-mesh, 10×10×10 k-mesh for the density of states): 15 s on 16 vCPUs (AMD EPYC).", "Our DFT code, r²SCAN+SOC single point with density of states (14 atoms, 5×5×5 k-mesh, 10×10×10 k-mesh for the density of states): 34 s on 16 vCPUs (AMD EPYC).", "Together these used 53 vCPU-minutes."]}}